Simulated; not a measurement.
{"formula": "Sc3PtZn", "space_group": "Cmcm", "property": "plasma frequency and Fermi velocity", "method": {"name": "r²SCAN", "program": "The DFT code and BoltzTraP2 26.3.1", "known_error": "In our tests on 28 metals, its plasma frequencies missed the measured ones by 13% in the median and were mostly too high, most of all in the magnets Fe and FeSn, at 1.7 and 2.6 times the measured."}, "notes": ["BoltzTraP2 interpolated the bands from 663 irreducible k-points. The sums over the Fermi surface are at 300 K, without spin–orbit coupling. The plasma frequency is Drude's, unscreened. All electrons are taken to have one mean free path λ, which isn't calculated. Correlations that make electrons heavier are left out.", "These are the figures of the magnetic order that is given, and can change much with that order.", "The remaining notes are on the crystal's structure and ground state.", "r²SCAN can give a metal moments that are too large, or that the real one lacks, and can choose the wrong order."], "caution": "The crystal's structure or ground state is in some doubt; see the notes after the results.", "structure": {"cell": {"a": 4.677, "b": 17.65, "c": 4.678}, "sites": [["Sc", "4c", 0, 0.0634, 0.25], ["Sc", "4c", 0, 0.2498, 0.25], ["Sc", "4c", 0, 0.4354, 0.25], ["Pt", "4c", 0, 0.6593, 0.25], ["Zn", "4c", 0, 0.8465, 0.25]], "relaxed_in": "r²SCAN", "starting_structure": "a calculated one from the Alexandria database"}, "values": {"plasma_frequency_eV": 2.81, "rms_fermi_velocity_1e5_m_per_s": 3.02, "resistivity_times_mean_free_path_1e-16_ohm_m2": 20.5, "lowest_plasma_frequency_eV": 1.67, "highest_plasma_frequency_eV": 3.32, "resistivity_times_mean_free_path_along_best_axis_1e-16_ohm_m2": 15.1, "resistivity_times_mean_free_path_along_worst_axis_1e-16_ohm_m2": 48.5}, "ground_state": {"method": "r²SCAN", "program": "dft", "energy_above_hull_meV_per_atom": 88, "magnetic_order": "antiferromagnetic", "kind_of_order_is_decided_in_this_method": false}, "notes_on_the_results": {"notes": ["The plasma frequency is 3.32 eV along c, 3.16 along a and 1.67 along b, with a root mean square of 2.81. On their own k-mesh, these sums have 0.64 states per eV and atom at the Fermi level.", "The resistivity times λ is 15.1 × 10⁻¹⁶ Ω m² along c, 16.7 along a and 48.5 along b, with a harmonic mean of 20.5.", "The remaining notes are on the crystal's structure and ground state.", "The magnetic order is undecided, since the lowest states are too close to rank with confidence."]}, "run_times": {"this_property": ["r²SCAN single point with band energies, 8 runs (20 atoms, 280 k-points, spin-polarised): from 66 s (bands at 118 k-points) to 5.3 min (bands at 331 k-points) on 16 vCPUs, summing to 18 min.", "BoltzTraP2, band interpolation and Boltzmann transport, 4 runs (20 atoms, 26 bands): from 4 s (48 irreducible k-points) to 7 s (663 irreducible k-points) on 4 vCPUs (Intel Xeon), summing to 19 s.", "Together these used 4.8 vCPU-hours."]}}